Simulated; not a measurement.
{"formula": "Th2Ru2Pb", "space_group": "Cmmm", "property": "band gap", "method": {"name": "HSE06, without phonons or spin–orbit coupling", "program": "dft", "known_error": "In our tests HSE06 closed several narrow gaps, of up to 0.3 eV, and an optical one of 0.75 eV. A zero can also be false where the real crystal has a lower symmetry."}, "structure": {"cell": {"a": 3.966, "b": 15.748, "c": 3.836}, "sites": [["Th", "4i", 0, 0.1486, 0], ["Ru", "4j", 0, 0.3221, 0.5], ["Pb", "2c", 0.5, 0, 0.5]], "relaxed_in": "r²SCAN", "starting_structure": "a calculated one from the Alexandria database"}, "values": {"band_gap_eV": 0.0, "band_gap_with_spin_orbit_eV": null}, "ground_state": {"method": "r²SCAN", "program": "dft", "energy_above_hull_meV_per_atom": 0, "band_gap_eV": 0.0, "band_gap_with_spin_orbit_eV": 0.0, "magnetic_order": "none"}, "notes_on_the_results": {"notes": ["HSE06 with spin–orbit coupling wasn't run, since so plain a metal would have no gap with it either."]}, "run_times": {"this_property": ["HSE06 single point with band energies (5 atoms, 189 k-points, bands at 13 k-points): 12 s on 16 vCPUs (AMD EPYC)."]}}